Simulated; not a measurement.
{"formula": "La5In", "space_group": "P-62m", "property": "electric field gradients and quadrupole couplings", "method": {"name": "r²SCAN", "program": "dft", "known_error": "In our tests on 74 crystals, 83 quadrupole couplings of various elements lay typically 10% from the measured ones, and within 25% four times in five, though small ones can be far off."}, "notes": ["The gradients are for atoms at rest. Vzz is the tensor's principal value of largest size. A coupling is the size of eQVzz/h, for the isotope's tabulated quadrupole moment Q (Stone, IAEA, INDC(NDS)-0833, 2021). A site's number counts its element's sites in the structure's order.", "Spin–orbit coupling is left out, which can move the gradients at and beside In. In our tests it moved some heavy elements' by next to nothing, and Bi's in Bi₂Se₃ by over half."], "caution": "Some of these results are doubtful; see the notes after them.", "structure": {"cell": {"a": 6.33, "c": 5.872}, "sites": [["La", "2c", "1/3", "2/3", 0], ["La", "3g", 0.3029, 0, 0.5], ["In", "1a", 0, 0, 0]], "relaxed_in": "r²SCAN", "starting_structure": "a calculated one from the Alexandria database"}, "values": {"sites": {"La1": {"Vzz_1e21_V_per_m2": 4.38, "asymmetry": 0.0, "isotope": "139La", "quadrupole_coupling_size_MHz": 21.8, "highest_NQR_line_MHz": 4.67}, "La2": {"Vzz_1e21_V_per_m2": 7.34, "asymmetry": 0.51, "isotope": "139La", "quadrupole_coupling_size_MHz": 36.6, "highest_NQR_line_MHz": 7.62}, "In": {"Vzz_1e21_V_per_m2": -2.22, "asymmetry": 0.0, "Vzz_axis": "along c", "isotope": "115In", "quadrupole_coupling_size_MHz": 41.5, "highest_NQR_line_MHz": 6.92}}}, "ground_state": {"method": "r²SCAN", "program": "dft", "energy_above_hull_meV_per_atom": 54, "magnetic_order": "none"}, "notes_on_the_results": {"notes": ["By Löwdin's projections, In's p orbital along the axis of Vzz holds 0.74 electrons, and the two across it 0.77 each on average. These counts move charge from anions to cations, so they compare only between sites with like neighbours, and to about 0.03 electron. In our tests an imbalance of under 0.2 electron followed the gradient poorly.", "At La1 and La2, a coarser mesh of k-points may change the gradient by up to a quarter, or by 0.04 × 10²¹ V/m² where it is small.", "The remaining notes are on the crystal's structure and ground state.", "Another structure of this formula, one from Alexandria in space group Cmmm, lies 14 meV per atom below the crystal."]}, "run_times": {"this_property": ["r²SCAN single point with electric field gradients (6 atoms, 2,366 k-points): 24 s on 16 vCPUs (Intel Xeon).", "r²SCAN single point with electric field gradients (6 atoms, 1,100 k-points): 35 s on 4 vCPUs (Intel Xeon).", "r²SCAN single point (6 atoms, 576 k-points): 33 s on 4 vCPUs (Intel Xeon).", "Together these used 11 vCPU-minutes."]}}